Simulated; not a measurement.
{"property": "adsorption energy", "adsorbate": "NH2", "adsorbate_name": "amino radical", "adsorbate_formula": "H2N", "surface": "bare β-Ga₂O₃(010)", "series": ["Adsorption of NHx on bare β-Ga₂O₃(010), changing the number of H", "Adsorption of the radicals CH3, NH2, OH and F on bare β-Ga₂O₃(010), changing the element", "Adsorption of NH2 on bare oxides, changing the oxide", "Adsorption of NH2 on β-Ga₂O₃(010), changing how the surface is ended"], "definition": "The energy of the slab with one adsorbate, less those of the relaxed clean slab and the free adsorbate, so that a negative one means binding. It has no zero-point, thermal or spin–orbit term.", "method": "Plane-wave PAW DFT, with a dipole correction and Gaussian smearing of 0.01 eV, extrapolated to none. r²SCAN+rVV10 relaxed the slabs at a cutoff of 570 eV with the Γ point. rev-vdW-DF2, RPBE-D3 and HSE06-D3 are self-consistent single points on those structures, at 510 eV. D3 is the dftd3 library's, with zero damping for RPBE and Becke–Johnson damping for HSE06. The free adsorbate is in a box, at Γ. The DFT code's cutoffs are the middle of a smooth edge, and its single points have its search for lower electronic states. Its runs with the adsorbate are spin-polarised, with the total moment held. This state may have a partly filled band, so it and the clean slab also had single points with a Γ-centred 3×3 mesh. Those raise its energy in r²SCAN+rVV10 by 0.08 eV (3% of the first value), and give the values here. The structures were relaxed on the first mesh, from which the levels, moments and other properties come too.", "slab": "The slab was cut from the bulk crystal, with 6 planes, of which the lowest 2 are held. Its back is bare and relaxed. Its cell has 48 Ga and 72 O, and one adsorbate on one side, which is 0.73 per nm².", "search": "The learned potential PET-MAD with D3 proposed poses from 80 starts and 24 further moves. DFT took a few steps in 5 trials, and went on to relax 1. The search was for the whole molecule, and didn't look for its reactions, whose products may lie much lower. Starts were put in contact, so a barrier may lie between the gas and a structure here.", "known_errors": "Against 25 measured energies of small molecules on bare MgO, TiO₂ and ZnO, r²SCAN+rVV10 passed our check. It missed them by 0.12 eV on average (20% of their mean), always binding too strongly, and changes between like cases by 0.08 eV (23%). The other methods' errors in the energies were 9% in rev-vdW-DF2, 17% in RPBE-D3, 24% in HSE06-D3 and 19% in ωB97M-V. None of those adsorbates was a radical or a reactive fragment, so this case counts as unchecked. In 76 adsorptions of molecules on silicon and, less often, its oxide and nitride, mostly weak ones, the mean differences from our values corrected to CCSD(T) were 8% (0.05 eV) for r²SCAN+rVV10, 10% for rev-vdW-DF2, 12% for ωB97M-V, 15% for RPBE-D3 and 17% for HSE06-D3. In 70 random cases, two searches that were at least as thorough as this one differed by over 0.05 eV in five (by up to 1.2 eV, or about 50%), and in a sixth only one of them found a minimum with the molecule whole. So a lower structure is missed in a few per cent or more. In 25 cases, 1.3 to 2 times the area moved the energy by 0.02 eV on average (1%), and 0.19 at most. In 27 cases on nine crystalline faces, a slab half as thick again moved it by 0.01 eV on average (1%) and 0.08 at most, but on rutile TiO₂(110) the thickness moved it by up to 0.3 eV (12%).", "notes": ["The energies here count from a higher, metastable form."], "doubts": ["Some of these results are doubtful; see the notes after them."], "adsorption_energy_eV": {"r²SCAN+rVV10": -3.02, "rev-vdW-DF2": -3.15, "RPBE-D3": -2.91, "HSE06-D3": null}, "why_null": {"HSE06-D3": "It was run only on the first mesh, which is too coarse for this state."}, "agreement": "The 3 functionals agree on the sign. They span 0.24 eV, or 8% of r²SCAN+rVV10's value.", "energy_from_the_free_adsorbate_on_the_first_mesh_which_is_too_coarse_eV": {"r²SCAN+rVV10": -3.1, "rev-vdW-DF2": -3.22, "RPBE-D3": -2.99, "HSE06-D3": -2.56}, "in_r²SCAN+rVV10": {"geometry": {"about": "A bond here is a distance within 0.4 Å of the sum of two covalent radii, or 0.3 Å with H.", "binding": "Its N is bonded to 2 Ga of the surface.", "bonds_to_the_surface": {"adsorbate N (which had bonds to 2 H) to surface Ga (which had bonds to 3 O)": {"ang": [1.98, 1.99], "bond_index_ICOBI": [0.6, 0.6]}}, "height_of_its_lowest_N_over_the_outermost_O_ang": 1.17, "its_most_changed_bonds_free_and_adsorbed_ang": {"N–H": [[1.026, 1.016], [1.026, 1.016]]}, "angles_free_and_adsorbed_deg": {"at its bonded N": [[102.8], [109.3]]}, "largest_move_in_the_slab_but_for_H_ang": {"Ga": 0.61}, "shortest_distance_to_its_periodic_images_ang": 10.66}, "parts_of_the_energy_on_the_first_mesh_eV": {"straining_the_slab": 2.05, "straining_the_adsorbate": 0.03, "joining_the_two_in_those_shapes": -5.18}, "rVV10's_term_within_the_whole_eV": -0.1, "bader_charges_e": {"net_on_the_adsorbate's_atoms": -0.46, "at_its_closest_bonds_before_and_after": {"adsorbate N (which had bonds to 2 H)": [-0.67, -1.28], "surface Ga (which had bonds to 3 O)": [1.85, 1.9]}}, "dipole_of_the_free_adsorbate_debye": 1.77, "shift_of_the_vacuum_level_on_adsorption_eV": -0.3, "moments_muB": {"free_adsorbate": 1.0, "clean_slab": 0.0, "slab_with_the_adsorbate": 1.0, "of_which_on_the_adsorbate_by_hirshfeld": 0.0, "largest_on_an_atom_of_the_slab": {"O": 0.18}}, "vibrations": {"about": "Harmonic and unscaled. The slab is fixed but for atoms bonded to the adsorbate (unless 6.5 or more times as heavy as their partner), so some modes are partly the slab's. The zero-point change is with all of it fixed. The adsorbed list has only modes with over 12% of their kinetic energy on the adsorbate. Modes against the surface are rough, and those under 100 cm⁻¹ aren't listed.", "free_per_cm": [3455, 3361, 1531], "adsorbed_per_cm": [3558, 3462, 1532, 979, 947, 648, 496, 495, 304, 213, 204, 179], "change_of_zero_point_energy_on_adsorption_eV": 0.24}, "structure": {"about": "In Å, from the slab's nearest atom, with z along the outward normal.", "cell_ang": [[11.595, 0.0, 0.0], [-2.913, 11.854, 0.0], [0.0, 0.0, 25.0]], "adsorbate": ["N -1.22 -1.03 1.18", "H -0.76 -1.72 1.78", "H -1.68 -0.34 1.77"], "nearest_atoms_of_the_slab": ["Ga 0.00 0.00 0.00", "Ga -2.43 -2.06 0.00", "O -1.33 1.30 -0.12", "O -1.09 -3.36 -0.12", "O -2.54 -1.02 -1.56", "O 0.12 -1.04 -1.56", "O -4.00 0.97 0.01", "O 1.57 -3.03 0.01", "O -4.05 -2.78 0.14", "O 1.62 0.72 0.14", "Ga -2.81 0.88 -1.44", "Ga 0.39 -2.94 -1.44"]}}, "orbital_levels_from_the_vacuum_eV": {"about": "A thin slab's edges differ from a thick crystal's, and may be those of either face. An empty level within 1.2 eV of the vacuum is left out.", "r²SCAN+rVV10": {"clean_slab_over_the_whole_zone": {"highest_filled": -6.41, "lowest_empty": -4.49}, "free_adsorbate": {"highest_filled": -7.51, "lowest_empty": -3.56}, "with_the_adsorbate_on_the_mesh": {"highest_filled": -6.24, "lowest_empty": -6.23, "shares_of_those_on_the_adsorbate": [0.0, 0.0]}}, "HSE06": {"clean_slab_over_the_whole_zone": {"highest_filled": -7.19, "lowest_empty": -4.08}, "free_adsorbate": {"highest_filled": -8.4, "lowest_empty": -3.23}, "with_the_adsorbate_on_the_mesh": {"highest_filled": -6.32, "lowest_empty": -6.3, "shares_of_those_on_the_adsorbate": [0.0, 0.0]}}}, "notes_on_the_results": {"doubts": ["In HSE06, the DFT code gave the warnings gap_may_close and unstable_filling for the slab with the adsorbate.", "With the adsorbate the slab has little or no gap in r²SCAN+rVV10, so the energy may depend more than usual on the cell, the mesh and the functional."]}, "runs_below": "They are those on the slab with its adsorbate, and any that ran out of memory. The references' had like inputs, and are left out with their warnings. The first steps were stopped after six on purpose, which the DFT code can call a failure.", "run_times": ["search for poses with the learned potential PET-MAD-S 1.6.0 and D3 (123 atoms): 831 s on 16 vCPUs (AMD EPYC).", "r²SCAN+rVV10 first steps from several poses in the DFT code, 2 runs (123 atoms): 167 to 627 s each on 8 vCPUs (AMD EPYC).", "r²SCAN+rVV10 relaxation (123 atoms): 130 s on 8 vCPUs (AMD EPYC).", "r²SCAN+rVV10 forces at displaced structures, for vibrations, in the DFT code (123 atoms): 2,416 s on 8 vCPUs (AMD EPYC).", "r²SCAN+rVV10 single point (123 atoms): 504 s on 8 vCPUs (AMD EPYC).", "rev-vdW-DF2 and RPBE single points (123 atoms): 264 s on 8 vCPUs (AMD EPYC).", "HSE06 single point (123 atoms): 47 s on one H200.", "r²SCAN+rVV10 single point (123 atoms): 281 s on 32 vCPUs (AMD EPYC).", "rev-vdW-DF2 single point (123 atoms): 162 s on 32 vCPUs (AMD EPYC).", "RPBE single point (123 atoms): 191 s on 32 vCPUs (AMD EPYC)."]}